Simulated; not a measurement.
{"fragment": "cyclo[CCHCHCHCH]", "formula": "C5H4", "face": "Mo₅Si₃(110)", "about": "Part of a network of reactions for the thermal atomic layer deposition of Mo5Si3 on itself. The slab was cut from the crystal at rev-vdW-DF2's lattice (a = 9.661, c = 4.905 Å), and is 6.8 Å thick, with its lowest 39% of atoms held and Si outermost. In rev-vdW-DF2 it had the lowest surface energy of 18 endings of 3 low-index faces that aren't polar, each in its smallest cell, at chemical potentials midway between those of the film's equilibria with its two neighbouring solids. In rev-vdW-DF2's tests of this slab with Cl, CO and an adatom, a finer k-mesh than the energies' moved an energy of adsorption by up to 0.01 eV (0.7%), a wider cell (where the site was the same) by 0.010 eV (0.5%), and more held layers by 0.11 eV (5.8%), where the percentages are of those energies' mean size.", "method": "Plane-wave PAW DFT. rev-vdW-DF2 made the structures and vibrations, from starts that learned potentials proposed, and r²SCAN+rVV10, optB88-vdW and RPBE are single points on those structures. optB88-vdW is close kin to rev-vdW-DF2, so their agreement shows little, and RPBE has no dispersion, so it binds large fragments too weakly. A star marks what is adsorbed. Each fragment is alone in its cell on a clean face, where a film that grows is crowded and rough. Energies are electronic, with no zero-point energy unless they say so. The slab is Mo30Si24, with its lowest 21 atoms held, in a cell of 1.01 nm² by 22.5 Å, with a dipole correction. Its k-mesh is 2×2 shifted for structures and 3×3 for energies, which are extrapolated from a Gaussian smearing of 0.2 eV. Each energy had a search for lower electronic states. rev-vdW-DF2's also tested for a magnet, and the other methods have spin only where it found one. Free molecules and solids were relaxed in rev-vdW-DF2 too, in cells and meshes of their own, and each method has one cutoff for them and the slab. Atoms count as bonded within 1.22 times the sum of their covalent radii plus 0.1 Å, and hollows of different stacking aren't told apart. Wavenumbers are with the slab held still, so by the reduced mass the stretch of a bond to one of its atoms is too low, by up to about half where that atom is much the lighter.", "search": "The learned potential PET-MAD relaxed 112 starts, which were made by docking it at random sites. It then tried 96 changes to the lowest. Another learned potential relaxed 144 more starts. DFT relaxed 5 of the proposed structures.", "known_errors": ["Against 9 binding energies of H, O and small molecules on Ru, Rh and Ir, derived from measurements, the mean absolute error was 0.33 eV (29% of the mean size) in rev-vdW-DF2, 0.49 (43%) in r²SCAN+rVV10, 0.33 (29%) in optB88-vdW and 0.29 (25%) in RPBE. In rev-vdW-DF2, all of them were too strong. RPBE's error is mostly that of NH₃ and two alkanes, which it binds too weakly or not at all. In rev-vdW-DF2, 7 differences between them of over 0.2 eV (0.61 on average) were 25% off, and 100% had the right sign. So rev-vdW-DF2 missed our pass mark (0.2 eV and 25%, with differences under 50% off and 85% right in sign). Trends between faces are barely tested. No measured case had a halogen, a precursor or a large ligand, or was on Mo or a compound.", "A random 75 early fragments were searched again, about three times as hard and from another seed. In rev-vdW-DF2 that found a state over 0.1 eV lower (3% of a mean formation energy) in 6 of them, by at most 0.8 eV. The larger ones among them had had about 50 to 65 starts on PET-MAD, where later ones have 112."], "first_starts_that_became_something_else_on_PET-MAD": {"cyclo[CCCHCHCH]* + H*": 2}, "formation_energy_eV": {"reaction": "5 CH4(g) → cyclo[CCHCHCHCH]* + 8 H2(g)", "rev-vdW-DF2": 5.41, "r²SCAN+rVV10": 6.08, "optB88-vdW": 5.39, "RPBE": 6.85, "range": "1.46 eV, 25% of their mean size (0.69 eV without RPBE)", "signs": "agree"}, "in_rev-vdW-DF2": {"bonded": "C to 1 Mo and 1 Si; C to 1 Mo; C to 1 Si", "bonds_to_the_slab_Å": {"C1–Si(s)": [1.86], "C1–Mo(s)": [2.57], "C2–Mo(s)": [2.64], "C8–Si(s)": [1.93]}, "own_bonds_Å": {"C1–C2": 1.41, "C2–H3": 1.09, "C2–C4": 1.45, "C4–H5": 1.09, "C4–C6": 1.36, "C6–H7": 1.09, "C1–C8": 1.51, "C6–C8": 1.47, "C8–H9": 1.1}, "bader_charge_e": -1.38, "bader_charges_e": {"C1": -0.83, "C2": -0.12, "H3": 0.06, "C4": -0.03, "H5": 0.05, "C6": -0.04, "H7": 0.05, "C8": -0.58, "H9": 0.06}, "work_function_eV": {"clean": 4.92, "with_it": 4.38}, "d_band_centre_of_the_bonded_atoms_when_clean_eV": -0.32, "largest_move_of_a_slab_atom_Å": 0.15, "poses_and_their_eV_above_it_on_the_structures_mesh": [["C to 1 Mo and 1 Si; C to 1 Mo; C to 1 Si", 0.0], ["C to 2 Mo; C to 1 Si; C to 1 Mo", 0.08], ["C to 1 Mo and 1 Si; C to 1 Si; C to 1 Mo (×3)", 0.3], ["C to 2 Mo", 0.39]], "structure_Å": "C1 0.00 0.00 1.28; C2 -0.90 -1.03 1.63; H3 -1.98 -0.98 1.56; C4 -0.17 -2.04 2.39; H5 -0.63 -2.95 2.78; C6 1.14 -1.68 2.51; H7 1.92 -2.24 3.02; C8 1.36 -0.40 1.80; H9 1.92 0.37 2.35; Mo(s) -0.47 -1.14 -0.97; Si(s) 0.03 1.34 -0.01; Si(s) 2.05 -0.46 0.00"}, "run_times": ["a search for a fragment's poses with the learned potential PET-MAD (63 atoms): 513 s on 16 vCPUs (AMD EPYC).", "relaxations with a learned potential, and not DFT (63 atoms): 22 s on one shared H100.", "rev-vdW-DF2 relaxation of a slab, 6 runs (54 to 63 atoms): 20 to 278 s each on 16 vCPUs (AMD EPYC, Intel Xeon).", "rev-vdW-DF2 single point on a slab, with a search for lower electronic states, 4 runs (54 to 63 atoms): 14 to 206 s each on 16 vCPUs (AMD EPYC, Intel Xeon).", "r²SCAN+rVV10 single point on a slab, with a search for lower electronic states, 2 runs (54 to 63 atoms): 105 to 109 s each on 16 vCPUs (AMD EPYC, Intel Xeon).", "optB88-vdW single point on a slab, with a search for lower electronic states, 2 runs (54 to 63 atoms): 19 to 130 s each on 16 vCPUs (AMD EPYC, Intel Xeon).", "RPBE single point on a slab, with a search for lower electronic states, 2 runs (54 to 63 atoms): 16 to 33 s each on 16 vCPUs (AMD EPYC).", "rev-vdW-DF2 force constants of an adsorbate by finite differences in the DFT code, 2 runs (63 atoms): 261 to 686 s each on 16 vCPUs (Intel Xeon)."]}